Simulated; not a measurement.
{"formula": "Sc4Zr2N3S3", "space_group": "C2/c", "property": "band gap", "method": {"name": "HSE06, without phonons or spin–orbit coupling", "program": "dft", "known_error": "In our tests HSE06 closed several narrow gaps, of up to 0.3 eV, and an optical one of 0.75 eV. A zero can also be false where the real crystal has a lower symmetry."}, "notes": ["The calculation keeps the crystal's symmetry, so it could miss a gap that needs orbitals or charges to order, or atoms to pair."], "values": {"band_gap_eV": 0.0}, "structure": {"cell": {"a": 10.094, "b": 5.839, "c": 12.3, "beta": 105.86}, "sites": [["Sc", "8f", 0.1166, 0.0806, 0.1003], ["Sc", "8f", 0.2153, 0.0848, 0.3997], ["Zr", "8f", 0.0509, 0.4164, 0.902], ["N", "4c", 0.25, 0.25, 0], ["N", "8f", 0.0849, 0.2449, 0.4999], ["S", "4e", 0, 0.9179, 0.25], ["S", "8f", 0.1675, 0.4155, 0.2497]], "relaxed_in": "r²SCAN", "starting_structure": "a calculated one from the Open Quantum Materials Database"}, "ground_state": {"method": "r²SCAN", "program": "dft", "energy_above_hull_meV_per_atom": 47, "band_gap_eV": 0.0, "magnetic_order": "none"}, "run_times": {"this_property": ["HSE06 single point with band energies (24 atoms, 50 k-points, bands at 8 k-points): 58 s on 16 vCPUs (AMD EPYC)."]}}